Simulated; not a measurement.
{"formula": "Ca2Rh4IrB4", "space_group": "Fmmm", "property": "plasma frequency and Fermi velocity", "method": {"name": "r²SCAN", "program": "The DFT code and BoltzTraP2 26.3.1", "known_error": "In our tests on 28 metals, its plasma frequencies missed the measured ones by 13% in the median and were mostly too high, most of all in the magnets Fe and FeSn, at 1.7 and 2.6 times the measured."}, "notes": ["BoltzTraP2 interpolated the bands from 636 irreducible k-points. The sums over the Fermi surface are at 300 K, without spin–orbit coupling. The plasma frequency is Drude's, unscreened. All electrons are taken to have one mean free path λ, which isn't calculated. Correlations that make electrons heavier are left out."], "values": {"plasma_frequency_eV": 3.51, "rms_fermi_velocity_1e5_m_per_s": 4.1, "resistivity_times_mean_free_path_1e-16_ohm_m2": 19.3, "lowest_plasma_frequency_eV": 2.93, "highest_plasma_frequency_eV": 3.99, "resistivity_times_mean_free_path_along_best_axis_1e-16_ohm_m2": 16.2, "resistivity_times_mean_free_path_along_worst_axis_1e-16_ohm_m2": 24.7}, "structure": {"cell": {"a": 5.455, "b": 9.808, "c": 11.197}, "sites": [["Ca", "8i", 0, 0, 0.3576], ["Rh", "8e", 0.25, 0.25, 0], ["Rh", "8f", 0.25, 0.25, 0.25], ["Ir", "4a", 0, 0, 0], ["B", "16m", 0, 0.1586, 0.1313]], "relaxed_in": "r²SCAN", "starting_structure": "a calculated one from the Open Quantum Materials Database"}, "ground_state": {"method": "r²SCAN", "program": "dft", "energy_above_hull_meV_per_atom": 6, "magnetic_order": "none"}, "notes_on_the_results": {"notes": ["The plasma frequency is 3.99 eV along c, 3.52 along a and 2.93 along b, with a root mean square of 3.51. On their own k-mesh, these sums have 0.38 states per eV and atom at the Fermi level.", "The resistivity times λ is 16.2 × 10⁻¹⁶ Ω m² along c, 18.7 along a and 24.7 along b, with a harmonic mean of 19.3."]}, "run_times": {"this_property": ["r²SCAN single point with band energies, 5 runs (11 atoms, 7×7×7 k-mesh): from 7 s (bands at 240 k-points) to 18 s (bands at 320 k-points) on 16 vCPUs (AMD EPYC), summing to 62 s.", "BoltzTraP2, band interpolation and Boltzmann transport, 3 runs (11 atoms, 5 bands): from 4 s (240 irreducible k-points) to 6 s (636 irreducible k-points) on 4 vCPUs (AMD EPYC), summing to 15 s.", "Together these used 18 vCPU-minutes."]}}